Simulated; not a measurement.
{"formula": "NbS4", "space_group": "C2/c", "property": "lattice thermal conductivity", "of": {"temperature_K": 600}, "method": {"name": "the phonons' Boltzmann equation with three-phonon, four-phonon and isotope scattering, and wave-like tunnelling between branches, on forces from r²SCAN+rVV10", "program": "The DFT code, phono3py 4.13 and FourPhonon 1.3, with our own scripts for the force constants", "known_error": "In our test of r²SCAN+rVV10 near 300 K on 14 crystals of layers or chains, and none of molecules, it was typically a factor of 1.4 from the measured value, and mostly too high."}, "notes": ["The conductivity is a mean over directions, for the perfect lattice as it is at 0 K, whether or not that survives to this temperature.", "The force constants were fitted to the forces in 70 randomly displaced supercells, with Born charges found by perturbation theory with r²SCAN.", "Across weak bonds the value is the least sure: in three layered crystals, other random supercells moved it by 11 to 24%, and the ratio of the best direction to the worst by up to 37%.", "The strongest bonds set the cubic forces' share, which says little of a loosely held atom.", "The carriers' medians are weighted by the heat that each mode carries, and that of the free path needn't be the product of the other two. These medians follow whichever modes still carry the heat, so more scattering can raise them.", "The carriers' speed along a direction is only its part that way, and the figures that name no direction are of the mean.", "Branches are counted from the lowest at each wavevector.", "The phonons' mesh has 350 wavevectors, and a listed mode's share of the heat is that of all its equivalent wavevectors together. The modes nearest Γ also stand for the longer waves that the mesh misses, so their shares, and those of the lowest frequencies, depend on the mesh. The four-phonon rates are sampled at random, so the lifetime and share of a mode that is scattered mostly that way can be far off.", "Tunnelling between branches is in the conductivity, and is left out of the shares of the heat and of the medians.", "The grains' walls are taken to scatter every phonon. The values by axis within one grain have the bulk crystal's tunnelling.", "An element's sites are numbered in the order in which the structure lists them.", "Wavevectors q are in the reciprocal axes of the conventional cell."], "caution": "The crystal's structure or ground state is in some doubt; see the notes after the results.", "values": {"conductivity_W_per_m_K": 2.8, "conductivity_by_axis_W_per_m_K": {"a": 5.5, "b": 0.53, "c": 0.66}, "principal_conductivities_W_per_m_K": [0.49, 0.53, 7.4], "isotopically_pure_conductivity_W_per_m_K": 2.8, "conductivity_in_100_nm_grains_W_per_m_K": 2.3, "conductivity_by_axis_within_one_100_nm_grain_W_per_m_K": {"a": 4.4, "b": 0.46, "c": 0.55}, "frequency_below_which_heat_is_carried_in_100_nm_grains_cm-1": {"50%": 65, "90%": 134}, "percent_of_heat_by_the_lowest_three_branches_in_100_nm_grains": 42, "lattice_thermal_diffusivity_mm2_per_s": 1.6, "isochoric_heat_capacity_MJ_per_m3_K": 1.77, "heat_carriers": {"median_free_path_nm": 16, "median_speed_km_per_s": 3.1, "median_lifetime_ps": 5.0, "percent_of_heat_capacity_that_carries_half_the_heat": 1.6}, "heat_carriers_along_the_best_direction": {"median_speed_km_per_s": 3.3, "median_lifetime_ps": 4.6, "percent_of_heat_capacity_that_carries_half_the_heat": 1.3}, "heat_carriers_along_the_worst_direction": {"median_speed_km_per_s": 1.2, "median_lifetime_ps": 7.5, "percent_of_heat_capacity_that_carries_half_the_heat": 0.39}, "frequency_below_which_heat_is_carried_cm-1": {"50%": 53, "90%": 130}, "percent_of_heat_by_frequency_cm-1": {"0 to 20": 10, "20 to 40": 32, "40 to 60": 12, "60 to 80": 6, "80 to 100": 14, "100 to 120": 11, "120 to 140": 8, "140 to 160": 1, "160 to 180": 1, "over 180": 4}, "percent_of_heat_by_branch": {"1": 20, "2": 14, "3": 14, "4": 3, "5": 3, "6": 3, "7 to 60": 42}, "modes_that_carry_the_most_heat": [{"branch": 3, "at": "q = (1/5, 1/5, 0)", "equivalent_wavevectors": 4, "frequency_cm-1": 36, "speed_km_per_s": 6.1, "lifetime_ps": 17, "percent_of_heat": 4.0}, {"branch": 3, "at": "q = (0, 0, 1/7)", "equivalent_wavevectors": 2, "frequency_cm-1": 27, "speed_km_per_s": 5.5, "lifetime_ps": 22, "percent_of_heat": 2.6}, {"branch": 1, "at": "q = (1/5, 0, −1/7)", "equivalent_wavevectors": 2, "frequency_cm-1": 13, "speed_km_per_s": 5.2, "lifetime_ps": 21, "percent_of_heat": 2.3}, {"branch": 2, "at": "q = (0, 2/5, 1/7)", "equivalent_wavevectors": 4, "frequency_cm-1": 28, "speed_km_per_s": 5.1, "lifetime_ps": 15, "percent_of_heat": 2.0}, {"branch": 2, "at": "q = (0, 1/5, 1/7)", "equivalent_wavevectors": 4, "frequency_cm-1": 24, "speed_km_per_s": 3.2, "lifetime_ps": 16, "percent_of_heat": 1.1}, {"branch": 3, "at": "q = (1/5, 0, 0)", "equivalent_wavevectors": 2, "frequency_cm-1": 35, "speed_km_per_s": 6.4, "lifetime_ps": 8.3, "percent_of_heat": 1.0}, {"branch": 1, "at": "q = (1/5, 0, −2/7)", "equivalent_wavevectors": 2, "frequency_cm-1": 18, "speed_km_per_s": 4.2, "lifetime_ps": 20, "percent_of_heat": 0.9}, {"branch": 3, "at": "q = (2/5, 0, −1/7)", "equivalent_wavevectors": 2, "frequency_cm-1": 46, "speed_km_per_s": 6.0, "lifetime_ps": 8.4, "percent_of_heat": 0.9}], "heat_capacity_weighted_anharmonic_linewidth_percent_of_frequency": 2.6, "that_linewidth_without_four_phonon_scattering_percent": 1.5, "cubic_forces_at_classical_thermal_displacements_percent_of_harmonic": 22, "four_phonon_percent_of_heat_carrying_phonons_scattering": 20, "tunnelling_percent_of_conductivity": 8}, "structure": {"cell": {"a": 13.261, "b": 10.491, "c": 7.012, "beta": 112.78}, "sites": [["Nb", "8f", 0.133, 0.2516, 0.3828], ["S", "8f", 0.0114, 0.1539, 0.019], ["S", "8f", 0.03, 0.3488, 0.0361], ["S", "8f", 0.2265, 0.3099, 0.7564], ["S", "8f", 0.2474, 0.4407, 0.5558]], "relaxed_in": "r²SCAN+rVV10", "starting_structure": "a guess, made by putting other elements into another crystal's structure, and relaxing or resizing it with learned potentials"}, "ground_state": {"method": "r²SCAN+rVV10", "program": "dft", "energy_above_hull_meV_per_atom": 16, "magnetic_order": "none"}, "notes_on_the_results": {"notes": ["The direction of the lowest principal value lies 9° from c.", "The conductivity would be 32% higher without four-phonon scattering, and 1% lower in the relaxation-time approximation.", "Our own correction for the longest sound waves, which phono3py's mesh samples poorly, gives 7% of the conductivity.", "Tunnelling isn't calculated again for the mean values without four-phonon scattering, with one isotope of each element and in grains, but is held at 0.23 W/(m K).", "By the fitted force constants, the lowest optical mode at Γ is 45 cm⁻¹, with 99% of its kinetic energy on S (30% on S3 and 27% on S4); and the lowest mode of the waves that double the cell, at q = (1/2, 1/2, 1/2), is 18 cm⁻¹, moving the atoms mostly along a, with 57% of its kinetic energy on S (17% on S1 and 15% on S4) and 43% on Nb. Under 40 cm⁻¹ the fit can be off by tens of cm⁻¹, and can hide a weak instability.", "A separate calculation of its harmonic spectrum, by frozen waves, found no imaginary mode at its own wavevectors.", "The remaining notes are on the crystal's structure and ground state.", "Learned potentials relaxed some other structures of this formula and put them higher, and DFT didn't calculate them, so one may still be lower.", "At its size, the gap in r²SCAN+rVV10 is typically 20 to 40% too narrow, by our tests, and can be under half the real one."]}, "run_times": {"this_property": ["Drawing of randomly displaced supercells: 2 s on 4 vCPUs (AMD EPYC).", "r²SCAN+rVV10 single point, 74 runs: from 9 s (60 atoms, 6 k-points) to 64 s (100 atoms, 12 k-points) on 16 vCPUs (AMD EPYC), summing to 24 min.", "r²SCAN DFPT permittivity and Born charges with their ground state (20 atoms, 60 k-points, further k-points of its own for the field's response): 86 s on 16 vCPUs (AMD EPYC).", "phono3py and FourPhonon, phonon Boltzmann transport with three-phonon scattering and randomly sampled four-phonon processes, after a fit of force constants to given forces (20 atoms, 350 three-phonon q-points): 6.1 min on 16 vCPUs (AMD EPYC).", "Together these used 8.5 vCPU-hours."]}}